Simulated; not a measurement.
{"property": "adsorption energy", "adsorbate": "CH3", "adsorbate_name": "methyl radical", "adsorbate_formula": "CH3", "surface": "bare C54-TiSi₂(001)", "series": ["Adsorption of CHx on bare C54-TiSi₂(001), changing the number of H", "Adsorption of the radicals CH3, NH2, OH and F on bare C54-TiSi₂(001), changing the element", "Adsorption of CH3 on bare silicides and aluminides, changing the compound"], "definition": "The energy of the slab with one adsorbate, less those of the relaxed clean slab and the free adsorbate, so that a negative one means binding. It has no zero-point, thermal or spin–orbit term.", "method": "Plane-wave PAW DFT, with a dipole correction and Gaussian smearing of 0.2 eV, extrapolated to none. r²SCAN+rVV10 relaxed the slabs at a cutoff of 570 eV with a shifted 2×2 mesh, and their energies are single points with a Γ-centred 3×3 mesh. rev-vdW-DF2, vdW-DF2, optB88-vdW and RPBE each relaxed the lowest structure and its references again, with no search of its own (so a looser form may be lower in it) and with the slab scaled to its own lattice, at 510 eV (570 for vdW-DF2 and optB88-vdW). The free adsorbate is in a box, at Γ with 0.01 eV of smearing. The DFT code's cutoffs are the middle of a smooth edge, and its single points have its search for lower electronic states. The slab's runs have no spin, and that with the adsorbate was tested for a magnetic state.", "slab": "The slab was cut from the bulk crystal, with 4 atomic layers. The lowest 2 are held at the bulk's places. Its cell has 32 Ti and 64 Si, and one adsorbate on one side, which is 0.64 per nm².", "search": "The learned potential PET-MAD with D3 and another learned potential proposed poses from 208 starts and 48 further moves. DFT took a few steps in 10 trials, and went on to relax 4. The search was for the whole molecule, and didn't look for its reactions, whose products may lie much lower. Starts were put in contact, so a barrier may lie between the gas and a structure here.", "known_errors": "This sort of face wasn't checked against measurements. On others r²SCAN+rVV10 mostly bound small adsorbates too strongly, with mean errors of 23% for atoms, radicals and CO on bare metals, 31% for other molecules there and 41% on bare conducting compounds. Against the RPA on its own structures, on Cu, Ru, Mo and TiN, r²SCAN+rVV10 bound molecules more strongly by 0.42 eV on average (44%, in 38 cases), and atoms and radicals by 0.45 eV (12%, in 17). rev-vdW-DF2 did so by 21% and 13%. In 70 random cases, two searches that were at least as thorough as this one differed by over 0.05 eV in five (by up to 1.2 eV, or about 50%), and in a sixth only one of them found a minimum with the molecule whole. So a lower structure is missed in a few per cent or more. In 25 cases, 1.3 to 2 times the area moved the energy by 0.02 eV on average (1%), and 0.19 at most. On ten metallic faces two more held layers moved CO's and O's energies by 0.06 eV on average (2%), and by 0.13 at most.", "notes": ["This four-layer slab takes a slight (2×1) distortion, which is calculated and not a measured one.", "The energies here count from a higher, metastable form."], "adsorption_energy_eV": {"r²SCAN+rVV10": -2.2, "rev-vdW-DF2": -2.31, "vdW-DF2": null, "optB88-vdW": -2.31, "RPBE": -1.85}, "why_null": {"vdW-DF2": "The slab doesn't keep its form in that functional, where atoms of the clean one moved by up to 2.4 Å."}, "agreement": "The 4 functionals agree on the sign. They span 0.46 eV, or 21% of r²SCAN+rVV10's value.", "in_r²SCAN+rVV10": {"geometry": {"about": "A bond here is a distance within 0.4 Å of the sum of two covalent radii, or 0.3 Å with H.", "binding": "Its C is bonded to 1 Si of the surface.", "bonds_to_the_surface": {"adsorbate C (which had bonds to 3 H) to surface Si": {"ang": [1.95], "bond_index_ICOBI": [0.79]}}, "height_of_its_lowest_C_over_the_outermost_Si_and_Ti_ang": 2.0, "its_most_changed_bonds_free_and_adsorbed_ang": {"C–H": [[1.078, 1.116], [1.078, 1.094], [1.078, 1.093]]}, "angles_free_and_adsorbed_deg": {"at its bonded C": [[120.0, 120.0, 120.0], [103.6, 104.9, 109.3]]}, "largest_move_in_the_slab_but_for_H_ang": {"Si": 0.28}, "shortest_distance_to_its_periodic_images_ang": 10.95}, "parts_of_the_energy_eV": {"straining_the_slab": 0.19, "straining_the_adsorbate": 0.5, "joining_the_two_in_those_shapes": -2.89}, "rVV10's_term_within_the_whole_eV": -0.14, "bader_charges_e": {"net_on_the_adsorbate's_atoms": -0.74, "at_its_closest_bonds_before_and_after": {"adsorbate C (which had bonds to 3 H)": [-0.1, -0.69], "surface Si": [-0.66, 0.2]}}, "dipole_of_the_free_adsorbate_debye": 0.0, "work_function_clean_and_covered_eV": [3.84, 3.74], "moments_muB": {"free_adsorbate": 1.0, "clean_slab": 0.0, "slab_with_the_adsorbate": 0.0, "of_which_on_the_adsorbate_by_hirshfeld": 0.0}, "vibrations": {"about": "Harmonic and unscaled. The slab is fixed but for atoms bonded to the adsorbate (unless 6.5 or more times as heavy as their partner), so some modes are partly the slab's. The zero-point change is with all of it fixed. The adsorbed list has only modes with over 12% of their kinetic energy on the adsorbate. Modes against the surface are rough, and those under 100 cm⁻¹ aren't listed.", "free_per_cm": [3295, 3294, 3111, 1401, 1401, 552], "adsorbed_per_cm": [3083, 3011, 2796, 1441, 1369, 1282, 737, 726, 593, 276, 226, 199, 188, 160, 124], "change_of_zero_point_energy_on_adsorption_eV": 0.15}, "other_relaxed_structures": [{"binding": "Its C is bonded to 1 Si of the surface.", "closest_bonds": ["adsorbate C (which had bonds to 3 H) to surface Si, 1.95 Å"], "energy_from_the_same_zero_eV": -2.15}, {"binding": "Its C is bonded to 1 Si and 1 Ti of the surface; 1 of its H is bonded to 1 Ti of the surface. Within the slab 2 Si–Si and 2 Si–Ti bonds opened and 1 Si–Ti and 1 Si–Si bonds formed.", "closest_bonds": ["adsorbate C (which had bonds to 3 H) to surface Si, 1.93 Å", "adsorbate H (which had bonds to 1 C) to surface Ti, 2.16 Å"], "energy_from_the_same_zero_eV": -2.02}], "structure": {"about": "In Å, from the slab's nearest atom, with z along the outward normal.", "cell_ang": [[12.547, 0.0, 0.0], [-1.763, 12.492, 0.0], [0.0, 0.0, 23.0]], "adsorbate": ["C -0.63 0.50 1.77", "H -0.08 1.34 2.21", "H -0.55 -0.36 2.43", "H -1.70 0.82 1.85"], "nearest_atoms_of_the_slab": ["Si 0.00 0.00 0.00", "Ti -2.62 0.67 -0.22", "Si -0.91 3.05 -0.30", "Ti 1.82 2.39 -0.26", "Si -1.67 -1.97 -0.21", "Si -3.44 3.12 -0.25", "Ti 1.01 -2.44 -0.27", "Si 2.49 -0.10 -0.23", "Si -4.50 -1.23 -0.17", "Ti -0.40 1.49 -2.24"]}}, "as_the_other_functionals_relaxed_it": {"rev-vdW-DF2": {"lattice_longer_by_percent": 0.6, "bond_from_its_C_to_Si_ang": 1.96}, "optB88-vdW": {"lattice_longer_by_percent": 1.0, "bond_from_its_C_to_Si_ang": 1.95}, "RPBE": {"lattice_longer_by_percent": 1.3, "bond_from_its_C_to_Si_ang": 1.96}}, "orbital_levels_from_the_vacuum_eV": {"about": "An empty level within 1.2 eV of the vacuum is left out.", "r²SCAN+rVV10": {"free_adsorbate": {"highest_filled": -5.86, "lowest_empty": -2.01}}}, "runs_below": "They are those on the slab with its adsorbate, and any that ran out of memory. The references' had like inputs, and are left out with their warnings. The first steps were stopped after six on purpose, which the DFT code can call a failure.", "run_times": ["relaxations with a learned potential, and not DFT (100 atoms): 20 s on one shared H100.", "search for poses with the learned potential PET-MAD-S 1.6.0 and D3 (100 atoms): 881 s on 16 vCPUs (AMD EPYC).", "r²SCAN+rVV10 first steps from several poses in the DFT code, 3 runs (100 atoms): 433 to 834 s each on 8 vCPUs (AMD EPYC).", "r²SCAN+rVV10 relaxation, 3 runs (100 atoms): 168 to 416 s each on 8 vCPUs (AMD EPYC).", "r²SCAN+rVV10 forces at displaced structures, for vibrations, in the DFT code (100 atoms): 2,526 s on 8 vCPUs (AMD EPYC).", "r²SCAN+rVV10 single point (100 atoms): 1,128 s on 16 vCPUs (AMD EPYC).", "r²SCAN+rVV10 single point, 2 runs (100 atoms): 438 to 459 s each on 8 vCPUs (AMD EPYC).", "run in the DFT code that needed more memory: 457 s on 8 vCPUs (AMD EPYC).", "rev-vdW-DF2 relaxation (100 atoms): 223 s on 8 vCPUs (AMD EPYC).", "rev-vdW-DF2 single point (100 atoms): 122 s on 8 vCPUs (AMD EPYC).", "vdW-DF2 relaxation (100 atoms): 824 s on 8 vCPUs (AMD EPYC).", "vdW-DF2 single point (100 atoms): 151 s on 8 vCPUs (AMD EPYC).", "optB88-vdW relaxation (100 atoms): 343 s on 8 vCPUs (AMD EPYC).", "optB88-vdW single point (100 atoms): 176 s on 8 vCPUs (AMD EPYC).", "RPBE relaxation (100 atoms): 281 s on 8 vCPUs (AMD EPYC).", "RPBE single point (100 atoms): 121 s on 8 vCPUs (AMD EPYC)."]}